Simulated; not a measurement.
{"formula": "Ti5O9", "space_group": "P1", "property": "Bader charges", "method": {"name": "r²SCAN+U (U = 1.4 eV on Ti), with Bader's analysis of the density", "program": "our DFT code", "known_error": "In our tests on over 100 crystals, our DFT code's and VASP's mean charges of an element differed by 0.01 e in the median, and by about 0.3 e at most, in perchlorates, where our DFT code's match a calculation with all the electrons."}, "notes": ["Sites are numbered by element in the order of the structure's list, and are given only where an element's atoms differ by 0.05 e or more.", "A Bader charge is not an oxidation state: in a salt it's usually smaller, and in an alloy it also counts how the atoms share the space.", "Our own script averages the atoms' charges, and gives any maximum of the density on a bond between two like atoms of a non-metal or metalloid to those atoms.", "The remaining notes are on the crystal's structure and ground state.", "A real form can lie above another if it is made at high pressure or temperature. DFT can also misrank two forms, as r²SCAN puts rutile above anatase, and hcp Co above bcc.", "r²SCAN+U can choose the wrong magnetic order, or give one to a crystal that really has none.", "A U can give moments to a compound with one d electron that really has none, as it does the metal SrVO₃, and VO₂, whose ions really pair."], "caution": "The crystal's structure or ground state is in some doubt; see the notes after the results.", "structure": {"cell": {"a": 5.627, "b": 7.11, "c": 8.55, "alpha": 69.9, "beta": 74.65, "gamma": 71.39}, "sites": [["Ti", "1a", 0, 0, 0], ["Ti", "1a", 0.0164, 0.4991, 0.0012], ["Ti", "1a", 0.0895, 0.4674, 0.626], ["Ti", "1a", 0.0865, 0.9707, 0.6312], ["Ti", "1a", 0.3768, 0.1688, 0.2169], ["Ti", "1a", 0.3859, 0.6708, 0.2201], ["Ti", "1a", 0.4479, 0.1468, 0.8485], ["Ti", "1a", 0.4659, 0.6421, 0.8515], ["Ti", "1a", 0.731, 0.3192, 0.4185], ["Ti", "1a", 0.7306, 0.8216, 0.4279], ["O", "1a", 0.014, 0.31, 0.2325], ["O", "1a", 0.111, 0.6671, 0.4088], ["O", "1a", 0.1454, 0.6933, 0.0625], ["O", "1a", 0.1468, 0.6736, 0.7442], ["O", "1a", 0.3174, 0.9668, 0.1046], ["O", "1a", 0.3182, 0.9485, 0.79], ["O", "1a", 0.3537, 0.9715, 0.4517], ["O", "1a", 0.421, 0.3573, 0.9633], ["O", "1a", 0.4428, 0.3362, 0.6179], ["O", "1a", 0.482, 0.3661, 0.2887], ["O", "1a", 0.6436, 0.6262, 0.3433], ["O", "1a", 0.6473, 0.6306, 0.0061], ["O", "1a", 0.7201, 0.6275, 0.6697], ["O", "1a", 0.7516, 0.0158, 0.1843], ["O", "1a", 0.816, 0.0149, 0.8467], ["O", "1a", 0.8204, 0.0201, 0.509], ["O", "1a", 0.9863, 0.2836, 0.5643], ["O", "1a", 1.0444, 0.2927, 0.8801]], "relaxed_in": "r²SCAN+U (U = 1.4 eV on Ti)", "starting_structure": "a measured one from the Crystallography Open Database"}, "values": {"mean_charges_e": {"Ti": 2.27, "O": -1.26}, "charges_of_unlike_sites_e": {"Ti1": 2.33, "Ti2": 2.11, "Ti3": 2.37, "Ti4": 2.37, "Ti5": 2.14, "Ti6": 2.38, "Ti7": 2.11, "Ti8": 2.33, "Ti9": 2.4, "Ti10": 2.14, "O1": -1.26, "O2": -1.24, "O3": -1.3, "O4": -1.31, "O5": -1.32, "O6": -1.31, "O7": -1.24, "O8": -1.32, "O9": -1.24, "O10": -1.21, "O11": -1.23, "O12": -1.22, "O13": -1.23, "O14": -1.25, "O15": -1.22, "O16": -1.24, "O17": -1.21, "O18": -1.32}, "mean_basin_volumes_Å3": {"Ti": 7.4, "O": 12.6}}, "ground_state": {"method": "r²SCAN+U", "program": "our DFT code", "energy_above_hull_meV_per_atom": 9, "magnetic_order": "ferromagnetic", "kind_of_order_is_decided_in_this_method": false}, "notes_on_the_results": {"notes": ["The remaining notes are on the crystal's structure and ground state.", "Started from a learned potential's guess instead, DFT relaxes the crystal into another form, with space group P1 and 10.71 Å³ per atom, which is 9 meV per atom lower.", "The crystal lies 9 meV per atom above another structure of this formula, in space group P-1.", "The magnetic order is undecided, since the lowest states are too close to rank with confidence.", "The magnetic order is in doubt, since the runs that ranked the orders may have filled the orbitals differently."]}, "run_times": {"this_property": ["Our DFT code, r²SCAN+U single point with Bader charges (28 atoms, 140 k-points, spin-polarised): 2.8 min on 16 vCPUs (Intel Xeon)."]}}